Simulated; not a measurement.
{"formula": "AgBiMo4O14", "space_group": "I4", "property": "Seebeck coefficient against doping and temperature", "of": {"carriers": "electrons"}, "method": {"name": "Boltzmann equation at a constant relaxation time, on HSE06's bands with spin–orbit coupling, as our own script fitted them to its levels and r²SCAN's", "program": "The DFT code and BoltzTraP2 26.3.1", "known_error": "In our only tests with gaps over 1 eV in r²SCAN, on three oxides and TiCoSb, whose gaps reach 2.2 eV, it fell short of all 14 measured coefficients, typically by a third."}, "notes": ["BoltzTraP2 interpolated the bands from 99 k-points that symmetry leaves distinct, and misses further points near the edges by about 1 meV.", "Each mass is that of one parabolic band with as many electrons and the same conductivity or Seebeck coefficient.", "The values without an axis are for grains of all orientations side by side.", "While one sign of carrier conducts, the coefficient depends on how the relaxation time changes with energy, and not on its length. The second set of values has scattering in proportion to the density of states, which in doped crystals missed measurements by more, nearly always falling short, and sometimes had the wrong sign.", "The highest power factor is sought among the dopings of 10¹⁷ to 10²¹ per cm³ that give the coefficient the carriers' own sign, and leave the Fermi level within 0.5 eV of the gap.", "Doping only moves the Fermi level in the static crystal's bands, which is crude at 10²¹ per cm³. Phonon drag and polarons are left out, and whether the crystal can be so doped or so heated isn't calculated.", "The remaining notes are on the crystal's structure and ground state.", "r²SCAN puts Cu's and Ag's filled d levels too high, so such a compound's gap is typically 0.8 to 1.5 eV too narrow, and can close.", "With spin–orbit coupling a gap in r²SCAN is usually too narrow, so it needn't be nearer the real one than the gap without."], "values": {"net_doping_per_cm3": [1e+18, 1e+19, 1e+20, 1e+21], "seebeck_coefficient_microvolt_per_K": {"300 K": [-642, -444, -249, -75], "600 K": [-711, -512, -315, -123], "900 K": [-741, -542, -344, -145]}, "seebeck_coefficient_with_scattering_by_density_of_states_microvolt_per_K": {"300 K": [-590, -393, -201, -48], "600 K": [-677, -478, -282, -107], "900 K": [-724, -526, -328, -141]}, "seebeck_coefficient_by_axis_microvolt_per_K": {"a": {"300 K": [-654, -455, -260, -83], "600 K": [-721, -523, -325, -130], "900 K": [-748, -550, -351, -150]}, "c": {"300 K": [-608, -410, -214, -30], "600 K": [-667, -468, -270, -74], "900 K": [-700, -501, -303, -104]}}, "conductivity_over_relaxation_time_1e18_per_ohm_m_s": {"300 K": [0.0088, 0.088, 0.87, 7.1], "600 K": [0.0071, 0.071, 0.7, 5.9], "900 K": [0.0058, 0.058, 0.57, 5.0]}, "conductivity_over_relaxation_time_by_axis_1e18_per_ohm_m_s": {"a": {"300 K": [0.0098, 0.098, 0.99, 9.0], "600 K": [0.0087, 0.087, 0.86, 7.7], "900 K": [0.0074, 0.074, 0.73, 6.6]}, "c": {"300 K": [0.0069, 0.068, 0.64, 3.4], "600 K": [0.004, 0.04, 0.38, 2.4], "900 K": [0.0027, 0.027, 0.26, 1.8]}}, "fermi_level_above_the_conduction_band_bottom_eV": {"300 K": [-0.13, -0.07, -0.01, 0.1], "600 K": [-0.32, -0.2, -0.08, 0.08], "900 K": [-0.52, -0.34, -0.16, 0.04]}, "conductivity_mass_in_electron_masses": {"300 K": [3.2, 3.2, 3.2, 4.0], "600 K": [4.0, 4.0, 4.0, 4.8], "900 K": [4.8, 4.8, 4.9, 5.6]}, "seebeck_mass_in_electron_masses": {"300 K": [3.2, 3.2, 3.1, 2.6], "600 K": [2.7, 2.7, 2.7, 2.3], "900 K": [2.3, 2.3, 2.2, 1.9]}, "highest_power_factor_over_relaxation_time_1e10_W_per_m_K2_s": {"300 K": 6.5, "600 K": 10, "900 K": 11}, "doping_at_that_power_factor_per_cm3": {"300 K": 3e+20, "600 K": 5e+20, "900 K": 6e+20}, "seebeck_coefficient_at_that_power_factor_microvolt_per_K": {"300 K": -162, "600 K": -182, "900 K": -192}, "gap_of_these_bands_eV": 3.64}, "structure": {"cell": {"a": 8.939, "c": 8.26}, "sites": [["Ag", "2a", 0, 0, 0.0025], ["Bi", "2a", 0, 0, 0.4089], ["Mo", "8c", 0.1226, 0.3333, 0.7178], ["O", "4b", 0, 0.5, 0.1828], ["O", "8c", 0.0656, 0.2449, 0.8917], ["O", "8c", 0.1039, 0.2095, 0.5556], ["O", "8c", 0.1097, 0.8091, 0.2365]], "relaxed_in": "r²SCAN", "starting_structure": "a calculated one from the Open Quantum Materials Database"}, "ground_state": {"method": "r²SCAN", "program": "dft", "energy_above_hull_meV_per_atom": 45, "magnetic_order": "none"}, "notes_on_the_results": {"notes": ["The bands are r²SCAN's, corrected by a fit to HSE06's own levels at 35 k-points. Near the edges the fit misses a point that is left out of it by about 3 meV, on average.", "The bands have a gap of 3.64 eV, against a gap of 2.49 eV in r²SCAN with spin–orbit coupling.", "Within 0.3 eV of their bottom, the conduction bands have minima at a point near k = (0, 0, 0.47) (2 valleys, in one spin–orbit branch) and at a point near k = (0, 0, 0.53) (2 valleys, in one spin–orbit branch, 0.12 eV higher). Here k is in the reciprocal axes of the conventional cell. Valleys with a barrier of under 15 meV between them count as one. Where the coupling parts the spins, a valley that is named for a point may lie beside it."]}, "run_times": {"this_property": ["r²SCAN+SOC single point with band energies, 5 runs (20 atoms, 3×3×3 k-mesh): from 10 s (bands at 5 k-points) to 32 s (bands at 53 k-points) on 16 vCPUs (AMD EPYC), summing to 99 s.", "Gaussian-process model of a hybrid's correction to the bands, 3 runs: 1 to 2 s each on 4 vCPUs (AMD EPYC), summing to 4 s.", "HSE06+SOC single point with band energies, 4 runs (20 atoms, 16 k-points, light settings): from 2.0 min to 4.9 min (both of those: bands at 9 k-points) on 32 vCPUs (Intel Xeon), summing to 13 min.", "BoltzTraP2, band interpolation and Boltzmann transport (20 atoms, 22 bands, 99 irreducible k-points): 5 s on 4 vCPUs (AMD EPYC).", "BoltzTraP2, band interpolation and search for valleys (20 atoms, 22 bands, 99 irreducible k-points): 2 s on 4 vCPUs (AMD EPYC).", "Together these used 7.6 vCPU-hours."]}}